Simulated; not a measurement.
{"material": "amorphous SiO₂/largely crystalline HfO₂ with an oxide layer of 50% B and 50% Pa, at 3.6×10¹⁴ cations/cm²", "family": "thinner and thicker dipole layers between amorphous silica and largely crystalline hafnia", "design": {"dopant": "Pa", "codopant": "B", "share": 50, "cations": 4}, "added_cations_1e14_per_cm2": {"B": 1.81, "Pa": 1.81}, "method": "Learned potentials made this structure. NEP89 quenched the two films, and PET-MAD relaxed them, and then, with every mass set to 25 u, melted the middle of the stack at 5000 K, held it at 3200 K for 4.5 ps, cooled it to 1400 K in 9 ps and then to 100 K, and relaxed it. r²SCAN at 500 eV (PAW, Γ point, dipole correction) then relaxed it for up to 12 steps, towards 0.12 eV/Å. Atoms tagged 0 stayed where the potentials put them, and those tagged 2 moved as one body. The undoped stacks' and crystalline oxides' values were calculated beforehand in the DFT code, with the same PAW files. A threshold shift is the vacuum step of a blank, which is the same stack with a layer of HfO₂, less this stack's. The blank's layer has as many cations as this one. What HSE06 adds to the blank is taken from a blank with eight. No cell was tested for whether bonds still join the silica to the hafnia.", "check_against_measurements": "At this dose the method failed its check. With La, Al and Y, mean shifts from the blank were 0.165 V off, where predicting no shift gives 0.166, though the three came out in the measured order. From the stack with no layer, which wasn't the check's zero, they were 0.05 V off. The measured values were interpolated or scaled from other doses, and the other elements and quantities are unchecked at this one. No measured shift was compared for B. No measured shift was compared for Pa.", "limits": "There is no silicon channel, gate metal or fixed charge, and the layer was put at the interface by hand. The potentials have no explicit long-range electrostatics. PET-MAD's energies favour large dipoles more than r²SCAN's do, so it probably exaggerates differences between layers. The slab's free faces can set its gap. The melt's height is fixed by an assumed volume for each oxide, which the added thickness mostly repeats.", "note": "This is one small glass. Its step scatters from glass to glass by 0.6 to 1.2 V, depending on the layer, so only the mean of many is a prediction. A state's shares are as the DFT code divides it among the atoms, and another division would give other shares.", "zero_of_the_shifts": "The blank only adds HfO₂ to HfO₂, which should shift nothing, yet its vacuum step lies 0.21 ± 0.05 V from that of the stack with no layer, for an unknown cause. So the zero of these shifts is unsure by about that much, and those from the blank were mostly more negative than the measured ones.", "threshold_shift_of_all_cells_V": {"mean": -0.231, "standard_error": 0.065, "cells": 126, "mean_from_the_stack_with_no_layer": -0.014}, "r2SCAN": {"vacuum_step_hafnia_less_silica_eV": -0.745, "slab_gap_eV": 3.42, "highest_filled_state_shares": {"O": 0.91, "Si": 0.0, "Hf": 0.03, "Pa": 0.05, "B": 0.01}, "lowest_empty_state_shares": {"O": 0.09, "Si": 0.0, "Hf": 0.0, "Pa": 0.91, "B": 0.0}, "threshold_shift_V": -0.484, "largest_force_left_eV_per_angstrom": 0.067, "dopants": {"B": {"effective_coordination_number": 2.93, "oxygen_bond_angstrom": 1.373, "share_of_its_oxygens_on_Si": 0.17, "share_of_its_oxygens_on_Hf": 0.67}, "Pa": {"effective_coordination_number": 3.42, "oxygen_bond_angstrom": 2.032, "share_of_its_oxygens_on_Si": 0.38, "share_of_its_oxygens_on_Hf": 0.38}}, "Si_O_Si_bridges": 45, "oxygens_on_one_Si": 6, "O_O_bonds": 0}, "structure_from_the_learned_potentials": {"cell_angstrom": [10.5, 10.5, 28.0], "elements": "O Si Si O O O Si O O O O Si O Si Si O Si Si O O O Si Si O O O O O O O O O Si O O O Si Si O O O Si O O O O Si O Si O Si O O O O Si O O Si Si O O Si Si O O Si O Si O O O Hf O O Hf O O Hf O O O Hf Hf Hf O O Hf O O Hf O O Hf O O O Hf O O O O O O Hf Hf O O O O O O O O O O O Hf Hf O O O O O O Hf Hf O O Hf O O Hf Hf Hf O O O O Hf O Hf Hf Hf O O Pa O Pa O B O O O O B", "tags": "110111100111101011111011101101111001010000000011000001100111110010010000122122112221122122111222111111122111211212221221112122122211222221111221111111111111", "positions_angstrom": [[1.762, 2.688, 9.612], [1.84, 8.089, 9.462], [0.545, 3.571, 8.914], [9.469, 0.953, 13.428], [10.295, 4.267, 10.151], [7.701, 2.322, 12.019], [4.458, 2.861, 13.051], [4.433, 6.752, 5.327], [5.133, 9.379, 5.823], [7.821, 9.226, 9.893], [4.866, 5.57, 9.613], [9.483, 5.429, 10.935], [7.392, 10.227, 12.282], [8.955, 9.348, 6.964], [4.084, 0.041, 13.761], [5.259, 4.156, 5.383], [0.019, 7.865, 11.926], [7.579, 8.829, 11.457], [0.86, 8.602, 13.069], [4.495, 2.136, 9.668], [8.326, 4.836, 11.917], [8.358, 6.497, 8.218], [3.771, 9.929, 11.04], [5.674, 3.816, 12.43], [3.3, 3.032, 11.877], [4.256, 7.725, 7.765], [8.852, 6.401, 9.762], [0.02, 6.236, 11.868], [6.817, 6.023, 8.141], [4.895, 1.28, 13.071], [8.947, 8.222, 12.048], [6.298, 7.859, 11.537], [5.622, 0.954, 9.392], [9.848, 2.943, 7.94], [9.446, 10.3, 8.178], [4.003, 9.359, 12.568], [4.066, 5.213, 5.761], [3.043, 2.199, 10.498], [5.896, 3.523, 7.794], [5.955, 1.586, 5.868], [10.474, 4.151, 5.651], [6.244, 3.152, 6.248], [1.408, 8.662, 8.001], [2.59, 8.597, 5.76], [10.284, 9.016, 6.038], [8.441, 7.936, 7.538], [7.129, 3.766, 11.672], [9.347, 0.691, 10.773], [6.064, 0.06, 6.482], [7.864, 3.404, 6.061], [1.165, 8.214, 6.468], [2.559, 4.74, 5.314], [1.379, 4.453, 7.817], [7.242, 1.221, 9.375], [2.737, 0.658, 10.935], [1.242, 4.994, 6.265], [0.971, 6.608, 6.297], [2.435, 6.567, 9.275], [8.466, 0.929, 12.149], [8.505, 0.144, 9.486], [5.224, 10.336, 10.491], [6.862, 4.019, 10.083], [9.262, 3.897, 6.725], [3.867, 6.323, 8.554], [3.17, 8.708, 10.191], [5.434, 0.229, 7.981], [4.122, 8.143, 6.166], [0.598, 8.288, 10.443], [6.134, 4.733, 8.855], [9.126, 5.378, 7.367], [7.634, 10.082, 6.325], [3.843, 5.244, 7.36], [3.642, 2.634, 16.483], [5.594, 7.77, 20.87], [5.593, 10.493, 20.676], [0.374, 2.495, 17.28], [9.094, 7.769, 20.868], [7.346, 5.284, 22.631], [0.317, 7.602, 17.241], [8.086, 2.113, 15.055], [9.096, 10.493, 20.677], [0.343, 2.843, 22.681], [9.094, 3.991, 22.258], [9.108, 5.035, 18.482], [7.58, 2.309, 17.036], [3.843, 5.284, 22.631], [9.092, 2.519, 20.868], [4.264, 8.424, 16.357], [3.843, 8.092, 22.683], [7.344, 2.842, 22.686], [9.336, 10.334, 18.663], [0.479, 1.239, 19.015], [7.343, 6.397, 18.98], [9.095, 9.24, 22.26], [0.345, 8.092, 22.683], [0.345, 0.034, 22.634], [0.272, 6.465, 19.019], [2.136, 5.121, 18.39], [5.433, 6.706, 17.099], [3.029, 6.001, 12.578], [7.068, 3.956, 18.176], [8.661, 8.668, 18.076], [10.092, 8.874, 15.718], [0.343, 5.284, 22.631], [2.095, 3.99, 22.258], [7.36, 7.541, 17.126], [4.09, 4.02, 17.868], [5.536, 1.682, 16.997], [7.344, 0.033, 22.633], [0.64, 9.234, 18.429], [3.813, 1.257, 19.059], [9.096, 5.244, 20.674], [3.837, 9.312, 18.214], [2.095, 10.492, 20.676], [5.595, 5.244, 20.675], [5.595, 2.519, 20.871], [7.358, 0.994, 18.933], [5.595, 3.99, 22.258], [7.344, 6.655, 21.158], [6.306, 6.021, 13.504], [9.196, 3.6, 17.004], [1.905, 6.468, 16.997], [2.095, 2.518, 20.868], [4.838, 7.427, 14.567], [3.844, 2.843, 22.684], [3.844, 1.404, 21.159], [5.5, 5.312, 18.549], [7.345, 8.092, 22.685], [2.093, 5.244, 20.675], [2.094, 9.24, 22.259], [0.404, 3.964, 18.758], [9.157, 6.362, 16.966], [0.343, 6.654, 21.157], [5.595, 9.24, 22.26], [0.343, 1.404, 21.158], [2.094, 7.77, 20.867], [3.844, 0.034, 22.634], [2.165, 1.14, 16.862], [7.202, 7.485, 15.158], [2.24, 10.467, 18.531], [2.538, 0.533, 13.928], [7.343, 1.404, 21.159], [3.844, 6.655, 21.157], [5.488, 0.2, 18.457], [0.038, 1.822, 15.233], [6.118, 9.225, 17.232], [0.9, 10.019, 14.746], [4.613, 10.018, 15.159], [4.673, 6.726, 12.306], [2.251, 8.888, 16.031], [9.306, 1.725, 14.628], [9.184, 1.057, 17.176], [4.058, 3.189, 14.591], [3.764, 6.254, 19.131], [1.928, 3.694, 16.751], [6.176, 6.958, 14.484]]}, "structure_after_r2SCAN": {"cell_angstrom": [10.5, 10.5, 28.0], "elements": "O Si Si O O O Si O O O O Si O Si Si O Si Si O O O Si Si O O O O O O O O O Si O O O Si Si O O O Si O O O O Si O Si O Si O O O O Si O O Si Si O O Si Si O O Si O Si O O O Hf O O Hf O O Hf O O O Hf Hf Hf O O Hf O O Hf O O Hf O O O Hf O O O O O O Hf Hf O O O O O O O O O O O Hf Hf O O O O O O Hf Hf O O Hf O O Hf Hf Hf O O O O Hf O Hf Hf Hf O O Pa O Pa O B O O O O B", "tags": "110111100111101011111011101101111001010000000011000001100111110010010000122122112221122122111222111111122111211212221221112122122211222221111221111111111111", "positions_angstrom": [[1.762, 2.683, 9.582], [1.868, 8.113, 9.46], [0.545, 3.571, 8.914], [9.533, 1.13, 13.371], [10.333, 4.305, 10.151], [7.669, 2.384, 11.987], [4.504, 3.022, 12.942], [4.433, 6.752, 5.327], [5.133, 9.379, 5.823], [7.839, 9.281, 9.919], [4.867, 5.559, 9.606], [9.547, 5.494, 10.927], [7.451, 10.291, 12.312], [8.955, 9.348, 6.964], [4.234, 0.236, 13.656], [5.259, 4.156, 5.383], [0.064, 7.954, 11.914], [7.618, 8.886, 11.486], [0.896, 8.786, 12.998], [4.52, 2.175, 9.622], [8.383, 4.902, 11.903], [8.358, 6.497, 8.218], [3.807, 9.968, 11.008], [5.703, 4.029, 12.339], [3.334, 3.123, 11.785], [4.256, 7.725, 7.765], [8.888, 6.437, 9.749], [0.082, 6.318, 11.854], [6.817, 6.023, 8.141], [5.028, 1.473, 12.944], [8.987, 8.269, 12.05], [6.352, 7.901, 11.569], [5.644, 0.989, 9.367], [9.848, 2.943, 7.94], [9.446, 10.3, 8.178], [4.081, 9.499, 12.547], [4.066, 5.213, 5.761], [3.068, 2.236, 10.445], [5.896, 3.523, 7.794], [5.955, 1.586, 5.868], [10.474, 4.151, 5.651], [6.244, 3.152, 6.248], [1.408, 8.662, 8.001], [2.59, 8.597, 5.76], [10.284, 9.016, 6.038], [8.441, 7.936, 7.538], [7.185, 3.852, 11.635], [9.354, 0.768, 10.75], [6.064, 0.06, 6.482], [7.864, 3.404, 6.061], [1.165, 8.214, 6.468], [2.559, 4.74, 5.314], [1.379, 4.453, 7.817], [7.262, 1.262, 9.324], [2.773, 0.696, 10.878], [1.242, 4.994, 6.265], [0.971, 6.608, 6.297], [2.44, 6.582, 9.275], [8.488, 1.02, 12.133], [8.516, 0.185, 9.476], [5.264, 10.377, 10.469], [6.94, 4.048, 10.042], [9.262, 3.897, 6.725], [3.867, 6.323, 8.554], [3.2, 8.735, 10.182], [5.434, 0.229, 7.981], [4.122, 8.143, 6.166], [0.615, 8.345, 10.416], [6.134, 4.733, 8.855], [9.126, 5.378, 7.367], [7.634, 10.082, 6.325], [3.843, 5.244, 7.36], [3.79, 2.936, 16.396], [5.753, 8.162, 20.709], [5.752, 10.885, 20.516], [0.524, 2.869, 17.097], [9.252, 8.161, 20.708], [7.504, 5.675, 22.47], [0.46, 7.952, 17.121], [8.224, 2.472, 14.901], [9.255, 10.885, 20.516], [0.502, 3.235, 22.52], [9.252, 4.382, 22.097], [9.254, 5.388, 18.329], [7.736, 2.671, 16.877], [4.002, 5.676, 22.471], [9.251, 2.911, 20.708], [4.414, 8.72, 16.25], [4.002, 8.484, 22.523], [7.502, 3.234, 22.526], [9.503, 10.713, 18.504], [0.626, 1.625, 18.849], [7.501, 6.777, 18.825], [9.254, 9.632, 22.099], [0.503, 8.484, 22.522], [0.503, 0.426, 22.473], [0.424, 6.846, 18.874], [2.314, 5.48, 18.235], [5.618, 7.041, 16.943], [3.14, 6.021, 12.639], [7.239, 4.326, 18.037], [8.881, 9.014, 17.939], [10.233, 9.226, 15.603], [0.501, 5.676, 22.471], [2.253, 4.382, 22.097], [7.546, 7.917, 17.004], [4.253, 4.385, 17.729], [5.7, 2.034, 16.846], [7.502, 0.424, 22.473], [0.816, 9.62, 18.251], [3.967, 1.658, 18.878], [9.254, 5.635, 20.513], [3.972, 9.702, 18.043], [2.253, 10.884, 20.516], [5.753, 5.636, 20.514], [5.753, 2.911, 20.71], [7.524, 1.37, 18.771], [5.753, 4.382, 22.098], [7.502, 7.047, 20.997], [6.435, 6.127, 13.659], [9.344, 3.955, 16.852], [2.066, 6.823, 16.853], [2.253, 2.91, 20.708], [4.984, 7.687, 14.472], [4.003, 3.235, 22.523], [4.002, 1.795, 20.999], [5.66, 5.669, 18.404], [7.503, 8.483, 22.524], [2.252, 5.635, 20.514], [2.253, 9.631, 22.098], [0.558, 4.343, 18.582], [9.32, 6.706, 16.815], [0.502, 7.046, 20.996], [5.754, 9.632, 22.099], [0.501, 1.796, 20.998], [2.252, 8.162, 20.706], [4.003, 0.426, 22.474], [2.301, 1.478, 16.697], [7.338, 7.867, 15.044], [2.392, 10.855, 18.397], [2.694, 0.765, 13.814], [7.502, 1.796, 20.999], [4.002, 7.047, 20.996], [5.652, 0.569, 18.311], [0.172, 2.153, 15.059], [6.285, 9.56, 17.157], [1.043, 10.303, 14.606], [4.818, 10.289, 15.057], [4.808, 6.681, 12.383], [2.415, 9.2, 15.817], [9.43, 2.021, 14.499], [9.333, 1.408, 17.002], [4.139, 3.394, 14.47], [3.929, 6.644, 18.964], [2.103, 4.039, 16.617], [6.325, 7.211, 14.472]]}, "run_times": ["melt and quench of 2 cells with the learned potential PET-MAD, 64 runs (156 atoms): 2,902 to 4,770 s each on 4 vCPUs (AMD EPYC).", "r²SCAN relaxation, 127 runs (156 atoms): 248 to 3,036 s each on 16 vCPUs (AMD EPYC, Intel Xeon).", "HSE06 single point, 4 runs (156 atoms): 382 to 562 s each on 16 vCPUs (AMD EPYC)."]}